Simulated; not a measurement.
{"formula": "SbTe3", "space_group": "Pmmm", "property": "Mössbauer parameters", "of": {"nucleus": "121Sb"}, "method": {"name": "r²SCAN+rVV10", "program": "dft", "known_error": "In our tests its isomer shifts missed 16 measured ones by 0.5 mm/s on average, and its quadrupole couplings missed 83 measured ones of various elements, three of them Sb's, by 10% in the median."}, "notes": ["The parameters are for atoms at rest. Velocities are for the γ ray of 37.13 keV. The coupling is eQVzz, for the ground level's tabulated quadrupole moment Q of −543 mb (Stone, IAEA, INDC(NDS)-0833, 2021).", "The isomer shift is against InSb, from the density at the nucleus by a straight line that is fitted to the measured shifts of 16 sites. In our tests that line put InSb itself at +0.47 mm/s, and not at zero. How well it ranks similar crystals hasn't been tested.", "Spin–orbit coupling is left out, which can move the gradients at and beside Sb and Te. In our tests it moved some heavy elements' by next to nothing, and Bi's in Bi₂Se₃ by over half."], "caution": "Some of these results are doubtful; see the notes after them.", "values": {"sites": {"Sb": {"isomer_shift_mm_per_s": -3.77, "quadrupole_coupling_mm_per_s": 5.19, "Vzz_1e21_V_per_m2": -11.8, "asymmetry": 0.23, "Vzz_axis": "along a (towards a neighbouring Sb)"}}}, "structure": {"cell": {"a": 3.065, "b": 4.308, "c": 9.506}, "sites": [["Sb", "1a", 0, 0, 0], ["Te", "1c", 0, 0, 0.5], ["Te", "2r", 0, 0.5, 0.233]], "relaxed_in": "r²SCAN+rVV10", "starting_structure": "a calculated one from the Alexandria database"}, "ground_state": {"method": "r²SCAN+rVV10", "program": "dft", "energy_above_hull_meV_per_atom": 112, "magnetic_order": "none"}, "notes_on_the_results": {"notes": ["At Sb, a coarser mesh of k-points changes the quadrupole coupling by 0.33 mm/s.", "By Löwdin's projections, Sb's valence shell holds 1.84 s and 3.05 p electrons, of which the p orbital along the axis of Vzz holds 1.08 electrons, and the two across it 0.99 each on average. These counts move charge from anions to cations, so they compare only between sites with like neighbours, and to about 0.03 electron. In our tests an imbalance of under 0.2 electron followed the gradient poorly. In a few test crystals an s electron was worth about −19 mm/s of shift, and a p electron +1.", "The remaining notes are on the crystal's structure and ground state.", "The crystal's relaxation began in space group P2/m with 4 atoms in the primitive cell, and ended within 0.03 Å of the higher symmetry of space group Pmmm."]}, "run_times": {"this_property": ["r²SCAN+rVV10 single point with electric field gradients, 2 runs (4 atoms): 20 s (3,150 k-points) and 46 s (7,776 k-points) on 16 vCPUs (AMD EPYC).", "r²SCAN+rVV10 single point (4 atoms, 1,650 k-points): 14 s on 16 vCPUs (AMD EPYC).", "Together these used 21 vCPU-minutes."]}}